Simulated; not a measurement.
{"step": "CH3C(CH3)C(CH3)CH3* → CH3C(CH2)C(CH3)CH3* + H*", "face": "CsCl-type RuSi(110)", "about": "Part of a network of reactions for the thermal atomic layer deposition of RuSi on itself. The slab was cut from the crystal at rev-vdW-DF2's lattice (a = 2.931 Å), and is 6.3 Å thick, with its lowest 50% of atoms held and Ru and Si outermost. In rev-vdW-DF2 it had the lowest surface energy of 8 endings of 5 low-index faces that aren't polar, each in its smallest cell, at chemical potentials midway between those of the film's equilibria with its two neighbouring solids. In rev-vdW-DF2's tests of this slab with Cl, CO and an adatom, a finer k-mesh than the energies' moved an energy of adsorption by up to 0.03 eV (1.5%), a wider cell (where the site was the same) by 0.02 eV (1.1%), and more held layers by 0.04 eV (2.2%), where the percentages are of those energies' mean size. The film is taken to be this form of the crystal, though it may grow in another, or be amorphous.", "method": "Plane-wave PAW DFT in our DFT code. rev-vdW-DF2 made the structures and vibrations, from starts that learned potentials proposed, and r²SCAN+rVV10, optB88-vdW and RPBE are single points on those structures. optB88-vdW is close kin to rev-vdW-DF2, so their agreement shows little, and RPBE has no dispersion, so it binds large fragments too weakly. A star marks what is adsorbed. Each fragment is alone in its cell on a clean face, where a film that grows is crowded and rough. Energies are electronic, with no zero-point energy unless they say so. The slab is Ru32Si32, with its lowest 32 atoms held, in a cell of 0.97 nm² by 22.5 Å, with a dipole correction. Its k-mesh is 2×2 shifted for structures and 3×3 for energies, which are extrapolated from a Gaussian smearing of 0.2 eV. Each energy had a search for lower electronic states. rev-vdW-DF2's also tested for a magnet, and the other methods have spin only where it found one. Wavenumbers are with the slab held still, so by the reduced mass the stretch of a bond to one of its atoms is too low, by up to about half where that atom is much the lighter. Reactants and products are each at their lowest found, and apart, from runs that aren't among those timed here. Free molecules and solids were relaxed in rev-vdW-DF2 too, in cells and meshes of their own, and each method has one cutoff for them and the slab. Atoms count as bonded within 1.22 times the sum of their covalent radii plus 0.1 Å, and hollows of different stacking aren't told apart.", "search": "The learned potential PET-MAD began 18 scans and 40 guesses with the bonds half made, and refined the lowest, which it also tried at 24 other places. Another learned potential climbed from 32 copies of the lowest tops. DFT tried 3 of the lowest paths, and a lower one may exist. Moves between sites and conformers are taken to be faster than the step. One calculator jumped between all these structures, which is the likely cause of any warning on its trajectory's energy.", "known_errors": ["Against 15 barriers of small molecules on Ru, Rh, Ir and NiAl, derived from measurements (three are those of functionals that match molecular beams, one of them RPBE), the mean absolute error was 0.41 eV (46% of the mean size) in rev-vdW-DF2, 0.50 (55%) in r²SCAN+rVV10, 0.35 (39%) in optB88-vdW and 0.16 (18%) in RPBE. On average rev-vdW-DF2 put the 7 from the gas 0.56 eV (77%) too low, the 5 splittings on the surface 0.29 eV (31%) too low and the 3 recombinations 0.28 eV (22%) too high. In rev-vdW-DF2, 29 differences between them of over 0.2 eV (0.87 on average) were 58% off, and 86% had the right sign. So rev-vdW-DF2 missed our pass mark (0.2 eV and 25%, with differences under 50% off and 85% right in sign). RPBE met it. Trends between faces are barely tested. No measured case had a halogen, a precursor or a large ligand, or was on Mo or a silicide.", "A random 162 steps were searched again on PET-MAD alone, about three times as hard and from another seed. In rev-vdW-DF2 its top was over 0.1 eV lower (about 14% of a typical barrier) in 24, and that much higher in 11. Only 10 of the lower ones were converged saddles that lead to the products, and those were at most 0.5 eV lower.", "As a test of the program alone, VASP made r²SCAN+rVV10 single points on the same structures for 1099 steps of smaller fragments without spin. Its barriers differed from our DFT code's by a mean 0.004 eV (0.6% of their mean size), and by at most 0.03."], "outcome": "The top is a saddle that was converged on DFT's forces, with a negative curvature along its mode. DFT relaxations from its two sides gave the structures before and after it. Those could stop at 0.05 eV/Å, so either may be a shelf and no true minimum.", "top_above_the_reactants_eV": {"rev-vdW-DF2": 0.83, "r²SCAN+rVV10": 0.9, "optB88-vdW": 0.95, "RPBE": 0.96, "range": "0.13 eV, 14% of their mean size (0.12 eV without RPBE)"}, "top_above_the_free_molecule_eV": {"rev-vdW-DF2": 0.07, "r²SCAN+rVV10": 0.0, "optB88-vdW": 0.16, "RPBE": 1.74, "range": "1.74 eV, 353% of their mean size (0.16 eV without RPBE)", "signs": "too near zero to tell"}, "reaction_energy_eV": {"rev-vdW-DF2": 0.17, "r²SCAN+rVV10": 0.22, "optB88-vdW": 0.23, "RPBE": 0.3, "range": "0.13 eV, 57% of their mean size (0.06 eV without RPBE)", "signs": "agree"}, "rates": {"about": "By transition-state theory, at kT/h over the highest in free energy of the top and the two sides, with no tunnelling, diffusion or count of equivalent paths. Where two fragments meet, a constant is per site, and is to be multiplied by both coverages. The adsorbate's atoms vibrate harmonically on a rigid slab, with imaginary modes and those under 50 cm⁻¹ raised to that, which understates the entropy of what is loosely bound.", "°C": [200, 300, 400], "forward": {"rev-vdW-DF2_zero_point_change_to_the_top_eV": -0.13, "rev-vdW-DF2_prefactor_over_the_top_at_300_°C_per_s": "4.3e+12", "log10_rate_constant_per_s": {"rev-vdW-DF2": [5.1, 6.5, 7.4], "r²SCAN+rVV10": [4.4, 5.9, 7.0], "optB88-vdW": [3.9, 5.5, 6.6], "RPBE": [3.8, 5.4, 6.5], "range": [1.3, 1.1, 0.9], "range_without_RPBE": [1.2, 1.0, 0.8]}}, "backward": {"rev-vdW-DF2_zero_point_change_to_the_top_eV": 0.0, "rev-vdW-DF2_prefactor_over_the_top_at_300_°C_per_s": "4.1e+12", "log10_rate_constant_per_s": {"rev-vdW-DF2": [5.5, 6.8, 7.7], "r²SCAN+rVV10": [5.4, 6.7, 7.6], "optB88-vdW": [5.0, 6.3, 7.3], "RPBE": [5.6, 6.8, 7.7], "range": [0.6, 0.5, 0.4], "range_without_RPBE": [0.5, 0.5, 0.4]}}, "from_the_gas": {"about": "Of an ideal gas that is trapped at every collision, and then either leaves or takes this step, on 15 sites a nm².", "collisions_per_site_and_s_at_10_Pa": [8800.0, 8000.0, 7400.0], "log10_chance_per_collision": {"rev-vdW-DF2": [-6.3, -6.2, -6.1], "r²SCAN+rVV10": [-5.6, -5.6, -5.6], "optB88-vdW": [-7.3, -7.0, -6.8], "RPBE": [-24.1, -20.9, -18.6], "range": [18.5, 15.3, 13.0], "range_without_RPBE": [1.7, 1.4, 1.2]}}}, "in_rev-vdW-DF2": {"apart": {"CH3C(CH3)C(CH3)CH3*": "C to 1 Ru (×2)", "CH3C(CH2)C(CH3)CH3*": "C to 1 Ru (×2)", "H*": "H to 1 Ru"}, "along_the_path": {"before": {"eV_against_the_top_on_the_structures_mesh": -0.84, "parting_C11–H14_Å": 1.1, "bonded": "C to 1 Ru (×2)"}, "top": {"eV_against_the_top_on_the_structures_mesh": 0.0, "parting_C11–H14_Å": 1.66, "bonded": "C to 1 Ru (×3); H to 1 Ru"}, "after": {"eV_against_the_top_on_the_structures_mesh": -0.31, "parting_C11–H14_Å": 2.57, "bonded": "C to 1 Ru (×3); H to 2 Ru and 1 Si"}}, "at_the_top": {"bonds_to_the_slab_Å": {"C5–Ru(s)": [2.39], "C10–Ru(s)": [2.4], "C11–Ru(s)": [2.29], "H14–Ru(s)": [1.64]}, "own_bonds_Å": {"C1–C5": 1.52, "C5–C6": 1.52, "C5–C10": 1.42, "C10–C11": 1.51, "C10–C15": 1.52}, "bader_charge_e": -0.21, "bader_charges_e": {"C1": 0.01, "C5": -0.08, "C6": 0.02, "C10": -0.08, "C11": -0.13, "C15": 0.02}, "work_function_eV": {"clean": 5.14, "with_it": 4.11}, "d_band_centre_of_the_bonded_atoms_when_clean_eV": -1.33, "largest_move_of_a_slab_atom_Å": 0.24, "wavenumbers_cm-1": "786i 51 90 100 171 211 218 244 249 264 317 339 362 405 406 463 468 576 696 763 869 917 961 976 993 1032 1037 1105 1124 1163 1215 1347 1355 1362 1388 1404 1413 1419 1420 1433 1451 1464 1927 2885 2893 2900 2949 2962 2975 2979 3010 3018 3026 3047", "structure_Å": "C1 0.00 0.00 2.88; H2 -1.06 -0.12 2.62; H3 0.06 0.05 3.99; H4 0.32 0.98 2.49; C5 0.84 -1.18 2.42; C6 0.30 -2.47 3.01; H7 -0.79 -2.55 2.84; H8 0.76 -3.37 2.61; H9 0.45 -2.45 4.11; C10 2.25 -1.02 2.28; C11 2.88 0.35 2.26; H12 2.38 1.03 2.97; H13 3.94 0.31 2.54; H14 2.48 1.68 1.36; C15 3.17 -2.06 2.88; H16 3.17 -1.91 3.98; H17 2.86 -3.10 2.69; H18 4.20 -1.96 2.54; Ru(s) 1.33 -1.42 0.09; Ru(s) 3.07 0.90 0.04"}}, "notes": ["In RPBE the reactant lies above the free molecule at this structure, so that method's rates here mean little.", "No barrier was sought between the gas and its adsorbed state."], "run_times": ["a search for a fragment's poses with the learned potential PET-MAD (82 atoms): 425 s on 16 vCPUs (AMD EPYC).", "a search for a step's saddles with the learned potential PET-MAD (82 atoms): 783 s on 16 vCPUs (AMD EPYC).", "rev-vdW-DF2 search for a saddle and its ends in our DFT code, with the learned potential PET-MAD choosing the steps (82 atoms): 2,790 s on 16 vCPUs (Intel Xeon).", "rev-vdW-DF2 relaxation of a slab in our DFT code (64 atoms): 22 s on 16 vCPUs (AMD EPYC).", "rev-vdW-DF2 single point on a slab in our DFT code, with a search for lower electronic states, 3 runs (64 to 82 atoms): 13 to 291 s each on 16 vCPUs (AMD EPYC, Intel Xeon).", "r²SCAN+rVV10 single point on a slab in our DFT code, with a search for lower electronic states, 2 runs (64 to 82 atoms): 57 to 117 s each on 16 vCPUs (AMD EPYC, Intel Xeon).", "optB88-vdW single point on a slab in our DFT code, with a search for lower electronic states, 2 runs (64 to 82 atoms): 25 to 30 s each on 16 vCPUs (AMD EPYC).", "RPBE single point on a slab in our DFT code, with a search for lower electronic states, 2 runs (64 to 82 atoms): 15 to 23 s each on 16 vCPUs (AMD EPYC).", "searches for saddles and their ends with a learned potential, and not DFT (82 atoms): 23 s on one shared H100.", "rev-vdW-DF2 force constants of an adsorbate by finite differences in our DFT code, 3 runs (82 atoms): 264 to 543 s each on 16 vCPUs (AMD EPYC, Intel Xeon)."]}